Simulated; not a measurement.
{"formula": "Zn3(VO)2(PO4)4", "space_group": "Fmm2", "property": "spin–orbit splittings at the band edges", "method": {"name": "r²SCAN with spin–orbit coupling", "program": "dft", "known_error": "In our tests on 11 semiconductors with no atom heavier than tellurium, r²SCAN's split-off energies were typically 5% under the measured ones (in Carrier and Wei, arXiv:cond-mat/0403409), while its gaps are usually too narrow, and its spin splittings have had only one test against measurement (Sakano et al., arXiv:1205.3005)."}, "notes": ["The bands, and so the gap, were made self-consistent with spin–orbit coupling, with no atom moved.", "Coordinates of k are in the reciprocal axes of the conventional cell.", "The remaining notes are on the crystal's structure and ground state.", "The gap in r²SCAN is typically 20 to 30% too narrow, by our tests."], "values": {"r²SCAN_gap_without_the_coupling_eV": 1.73, "r²SCAN_gap_with_the_coupling_eV": 1.73, "valence_top_at": "Γ", "conduction_bottom_at": "zone-boundary point k = (0, 0, 1)", "valence_spin_splitting_meV": 0, "valence_spin_splitting_coefficient_α_eV_Å": "under 0.05", "conduction_spin_splitting_meV": 0, "conduction_spin_splitting_coefficient_α_eV_Å": "under 0.05"}, "structure": {"cell": {"a": 12.156, "b": 12.318, "c": 9.282}, "sites": [["Zn", "4a", 0, 0, 0], ["Zn", "8c", 0, 0.1189, 0.3936], ["V", "8b", 0.25, 0.25, 0.2121], ["P", "8c", 0, 0.1889, 0.7411], ["P", "8d", 0.1954, 0, 0.2383], ["O", "8b", 0.25, 0.25, 0.0437], ["O", "8c", 0, 0.1161, 0.8673], ["O", "8c", 0, 0.1416, 0.5935], ["O", "8d", 0.1109, 0, 0.3637], ["O", "8d", 0.1398, 0, 0.0939], ["O", "16e", 0.0985, 0.2274, 0.2623], ["O", "16e", 0.2318, 0.1027, 0.7586]], "relaxed_in": "r²SCAN", "starting_structure": "a calculated one from the Materials Project"}, "ground_state": {"method": "r²SCAN", "program": "dft", "energy_above_hull_meV_per_atom": 48, "magnetic_order": "none"}, "notes_on_the_results": {"notes": ["Without the coupling, neither edge is a threefold level that lies clear of the other bands, so no split-off energy is given.", "Spins at the valence edge: the band's two branches lie within 1 meV of each other. Near Γ they have no splitting that is linear in k, or one with a coefficient under 0.05 eV Å. The fit gives about 0.011, which is too small to be resolved here.", "Spins at the conduction edge: the band's two branches lie within 1 meV of each other. Near the zone-boundary point k = (0, 0, 1) they have no splitting that is linear in k, or one with a coefficient under 0.05 eV Å.", "The remaining notes are on the crystal's structure and ground state.", "The crystal's relaxation began in space group Cm with 27 atoms in the primitive cell, and ended within 0.03 Å of the higher symmetry of space group Fmm2."]}, "run_times": {"this_property": ["r²SCAN+SOC single point with band energies (27 atoms, 3×3×3 k-mesh, with a search for the band edges over many further k-points): 74 s on 16 vCPUs (AMD EPYC)."]}}